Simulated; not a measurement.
{"material": "amorphous Al₀.₆Hf₀.₄O₁.₇ on Si", "family": "amorphous insulators on silicon, germanium and other cubic channels", "design": {"channel": "Si", "host": "Al", "guest": "Hf", "share": 0.4, "nitrogen": 0}, "what": "one periodic stack of amorphous Al₀.₆Hf₀.₄O₁.₇ and Si(001), with two interfaces", "formula": "Al28Hf19O96Si88", "method": "A stack is periodic, with two abrupt interfaces on Si(001), and has no native oxide, interlayer, hydrogen or fixed charge. The insulator has just enough extra anions to take the electrons of the faces' cut bonds. The insulator was melted and quenched between the faces by the learned potential PET-MAD, with every mass set to 25 u, under restraints that keep the channel whole, its back bonds free of anions, the anions apart and the film unpolarised. Then r²SCAN relaxed it for up to about eight steps at one k-point, with the channel's inner planes held, and lined up the two sides by the potentials at their atoms. The insulator's edges are medians over 6 cells of the glass alone, which PET-MAD quenched and r²SCAN relaxed. They are from PBE0 with 1/ε∞ of exact exchange, in one snapshot of PET-MAD's zero-point and 300 K vibrations. The channel's edges are HSE06's at r²SCAN's lattice, with the valence edge raised as spin–orbit coupling raises r²SCAN's. The code is our DFT code, but for the channel's lattice and spin–orbit shift and the glass's ε∞, which are VASP's.", "check_against_measurements": {"summary": "This method failed its check, against internal photoemission from one group on 12 channels and photoemission from seven groups on silicon. Between channels, a change in the insulator's conduction edge over the channel's valence edge was 0.68 eV off (root mean square), where 0.5 was allowed and predicting no change gives 0.70. A change of insulator was 0.69 eV off for electrons, against 0.64, and 0.87 for holes, against 0.92. Without silica, both were about twice as far off as predicting no change. Against internal photoemission, the conduction edges of insulators other than silica lay 0.5 eV too low on silicon, on average, and 0.5 eV too high on germanium. Barriers for holes were 0.7 eV too high on average, and Al₂O₃'s and HfO₂'s on silicon 0.9 to 2.3 eV too high. Nine of the alloy channels weren't compared, SiGe among them. The channel's gap, which the barrier for electrons subtracts, is unchecked, as are the density, the permittivity and the bonds.", "properties": {}}, "caveats": ["The potential feels no long-range field, and it sets where the ions near the interface end up, and so the interface's dipole. Melting eight pairs again in r²SCAN moved their mean barriers by up to 0.7 eV, and the standard errors leave that out.", "A stack has a gap if r²SCAN gives it over 0.3 eV at its one k-point. The others are averaged in, and the mean is unsound if they are the majority.", "By our own rule, a cell is partly crystallised if its cations' strongest Bragg peak is over half a perfect crystal's. Glassy ones have 0.15 to 0.4 of it, and some lie between.", "The hybrid's gaps of these glasses can miss those of real films by about 2 eV either way. Silica's is 9.9 eV against a measured 8.9 (Afanas'ev and Stesmans, 2000)."], "why_null": "On silicon, melts by this potential put the conduction edges of Al₂O₃, AlN and ZrO₂ 0.9 to 1.7 eV below those from internal photoemission, so such melts' barriers are left null where the cations are mostly Al or mostly Zr.", "against_photoemission": "This very pair wasn't compared. In the check's Al₂Hf₂O₇ on Si, the insulator's conduction edge over the channel's valence edge is 0.76 eV below one group's measured value, and the barrier for holes is 1.77 eV above one group's measured value. This design may miss by another amount.", "this_stack": {"electron_barrier_ev": null, "hole_barrier_ev": null, "r2scan_gap_at_one_k_point_ev": 1.229}, "mean_of_all_stacks": {"electron_barrier_ev": null, "hole_barrier_ev": null, "percent_with_a_gap": 100.0}, "partly_crystallised": false, "strongest_bragg_peak_of_the_cations": 0.315, "mean_atom_of_the_channel_faces": {"bonds_to_insulator_anions": 2.0, "bonds_to_insulator_cations": 0.062, "bonds_along_the_face": 0.0, "share_with_under_four_bonds": 0.0}, "largest_force_left_ev_angstrom": 0.045, "quench_ps": 13.8, "structure_from_learned_potential": {"lattice_angstrom": [[10.88, 0.0, 0.0], [0.0, 10.88, 0.0], [0.0, 0.0, 30.706]], "sites_fractional": [["Si", 0.9712, 0.9754, 0.4491], ["Si", 0.2752, 0.272, 0.4402], ["Si", 0.9967, 0.4831, 0.4431], ["Si", 0.2791, 0.7668, 0.4473], ["Si", 0.478, 0.983, 0.4488], ["Si", 0.7691, 0.2865, 0.4459], ["Si", 0.4877, 0.4766, 0.4396], ["Si", 0.762, 0.7718, 0.4393], ["Si", 0.1288, 0.3743, 0.3973], ["Si", 0.3776, 0.1216, 0.4001], ["Si", 0.1272, 0.8759, 0.4051], ["Si", 0.3811, 0.6292, 0.3997], ["Si", 0.632, 0.3769, 0.3961], ["Si", 0.8738, 0.1282, 0.4043], ["Si", 0.6212, 0.8848, 0.3994], ["Si", 0.8803, 0.6263, 0.4003], ["Si", 0.9986, 0.2472, 0.3558], ["Si", 0.2474, 0.9993, 0.3565], ["Si", 0.0058, 0.7527, 0.3564], ["Si", 0.2524, 0.5052, 0.3547], ["Si", 0.5027, 0.247, 0.3547], ["Si", 0.7504, 0.0074, 0.3559], ["Si", 0.5032, 0.7529, 0.3546], ["Si", 0.7548, 0.5049, 0.3539], ["Si", 0.125, 0.125, 0.31], ["Si", 0.375, 0.375, 0.31], ["Si", 0.125, 0.625, 0.31], ["Si", 0.375, 0.875, 0.31], ["Si", 0.625, 0.125, 0.31], ["Si", 0.875, 0.375, 0.31], ["Si", 0.625, 0.625, 0.31], ["Si", 0.875, 0.875, 0.31], ["Si", 0.0, 0.0, 0.2657], ["Si", 0.25, 0.25, 0.2657], ["Si", 0.0, 0.5, 0.2657], ["Si", 0.25, 0.75, 0.2657], ["Si", 0.5, 0.0, 0.2657], ["Si", 0.75, 0.25, 0.2657], ["Si", 0.5, 0.5, 0.2657], ["Si", 0.75, 0.75, 0.2657], ["Si", 0.125, 0.375, 0.2214], ["Si", 0.375, 0.125, 0.2214], ["Si", 0.125, 0.875, 0.2214], ["Si", 0.375, 0.625, 0.2214], ["Si", 0.625, 0.375, 0.2214], ["Si", 0.875, 0.125, 0.2214], ["Si", 0.625, 0.875, 0.2214], ["Si", 0.875, 0.625, 0.2214], ["Si", 0.0, 0.25, 0.1772], ["Si", 0.25, 0.0, 0.1772], ["Si", 0.0, 0.75, 0.1772], ["Si", 0.25, 0.5, 0.1772], ["Si", 0.5, 0.25, 0.1772], ["Si", 0.75, 0.0, 0.1772], ["Si", 0.5, 0.75, 0.1772], ["Si", 0.75, 0.5, 0.1772], ["Si", 0.125, 0.125, 0.1329], ["Si", 0.375, 0.375, 0.1329], ["Si", 0.125, 0.625, 0.1329], ["Si", 0.375, 0.875, 0.1329], ["Si", 0.625, 0.125, 0.1329], ["Si", 0.875, 0.375, 0.1329], ["Si", 0.625, 0.625, 0.1329], ["Si", 0.875, 0.875, 0.1329], ["Si", 0.0026, 0.9999, 0.0871], ["Si", 0.2493, 0.2498, 0.0866], ["Si", 0.9982, 0.5013, 0.0893], ["Si", 0.2565, 0.7471, 0.0877], ["Si", 0.499, 0.002, 0.0878], ["Si", 0.7531, 0.2454, 0.0887], ["Si", 0.5005, 0.4989, 0.087], ["Si", 0.7528, 0.7494, 0.0882], ["Si", 0.1185, 0.3764, 0.0443], ["Si", 0.3729, 0.1247, 0.041], ["Si", 0.1324, 0.8754, 0.0443], ["Si", 0.3844, 0.6266, 0.0399], ["Si", 0.6227, 0.365, 0.0451], ["Si", 0.8842, 0.1296, 0.0419], ["Si", 0.6346, 0.88, 0.045], ["Si", 0.8775, 0.626, 0.0434], ["Si", 0.9736, 0.2824, 0.995], ["Si", 0.2679, 0.9798, 0.9961], ["Si", 0.0325, 0.7279, 0.0023], ["Si", 0.2302, 0.5151, 0.0026], ["Si", 0.5252, 0.2193, 0.9974], ["Si", 0.7456, 0.0182, 0.9994], ["Si", 0.4928, 0.7851, 0.9992], ["Si", 0.7603, 0.4803, 0.0048], ["O", 0.4553, 0.295, 0.5469], ["Al", 0.92, 0.1018, 0.5384], ["Hf", 0.5102, 0.9926, 0.6431], ["Al", 0.4283, 0.4352, 0.5772], ["O", 0.7119, 0.383, 0.6305], ["O", 0.161, 0.2912, 0.8775], ["O", 0.2247, 0.4082, 0.8052], ["O", 0.2035, 0.9858, 0.7522], ["Al", 0.6912, 0.8565, 0.8274], ["Al", 0.2922, 0.2967, 0.5341], ["O", 0.7667, 0.7228, 0.5638], ["O", 0.569, 0.8588, 0.601], ["O", 0.8029, 0.7329, 0.9182], ["O", 0.8132, 0.6578, 0.7221], ["O", 0.0122, 0.7843, 0.953], ["Al", 0.2522, 0.628, 0.6914], ["O", 0.6891, 0.2299, 0.7875], ["O", 0.1248, 0.0998, 0.669], ["O", 0.1318, 0.6216, 0.9841], ["O", 0.2107, 0.763, 0.7184], ["O", 0.3953, 0.3773, 0.6306], ["O", 0.4759, 0.2465, 0.9489], ["O", 0.4639, 0.3534, 0.7748], ["O", 0.9419, 0.4617, 0.6866], ["Hf", 0.6826, 0.2266, 0.6592], ["O", 0.5245, 0.0476, 0.4941], ["Al", 0.2893, 0.2765, 0.8397], ["O", 0.388, 0.5997, 0.6605], ["O", 0.6379, 0.1197, 0.9897], ["Al", 0.5444, 0.8945, 0.9055], ["O", 0.373, 0.8237, 0.7998], ["O", 0.4023, 0.9081, 0.8804], ["Al", 0.5044, 0.192, 0.8969], ["O", 0.3269, 0.3047, 0.703], ["Hf", 0.3818, 0.7052, 0.8555], ["O", 0.7636, 0.0841, 0.5463], ["Al", 0.0192, 0.4917, 0.6366], ["O", 0.9848, 0.0122, 0.8972], ["O", 0.0582, 0.6707, 0.5632], ["O", 0.8055, 0.1975, 0.8816], ["O", 0.7949, 0.9301, 0.8638], ["O", 0.5789, 0.4698, 0.7039], ["O", 0.2129, 0.6538, 0.8204], ["O", 0.9675, 0.2572, 0.5332], ["O", 0.2307, 0.2315, 0.4884], ["O", 0.9607, 0.5739, 0.7917], ["Al", 0.2294, 0.4169, 0.9082], ["Hf", 0.66, 0.597, 0.5258], ["O", 0.6457, 0.6681, 0.6433], ["O", 0.8841, 0.3848, 0.4622], ["O", 0.6775, 0.5399, 0.967], ["Hf", 0.658, 0.6381, 0.9135], ["O", 0.8547, 0.1482, 0.6635], ["O", 0.5787, 0.3071, 0.8666], ["O", 0.3507, 0.077, 0.6603], ["O", 0.2852, 0.4621, 0.5457], ["Al", 0.0512, 0.2645, 0.5856], ["O", 0.8256, 0.8881, 0.6311], ["Al", 0.7167, 0.7882, 0.6126], ["O", 0.826, 0.5166, 0.5348], ["O", 0.1986, 0.9393, 0.8437], ["O", 0.8652, 0.385, 0.9862], ["O", 0.1168, 0.5367, 0.8932], ["Al", 0.1269, 0.1217, 0.7757], ["Hf", 0.1923, 0.8034, 0.7825], ["O", 0.6924, 0.2627, 0.4905], ["Hf", 0.9528, 0.2807, 0.6973], ["Al", 0.6334, 0.3599, 0.747], ["Al", 0.1474, 0.7266, 0.608], ["Al", 0.4232, 0.4495, 0.6852], ["Al", 0.0265, 0.9401, 0.8442], ["O", 0.0171, 0.4321, 0.5798], ["O", 0.0356, 0.1001, 0.8232], ["O", 0.7968, 0.9765, 0.9499], ["Al", 0.8055, 0.5973, 0.7769], ["O", 0.8691, 0.8659, 0.4555], ["O", 0.6786, 0.5049, 0.8679], ["O", 0.5806, 0.1376, 0.6087], ["O", 0.2251, 0.0032, 0.946], ["O", 0.2485, 0.7518, 0.9049], ["O", 0.687, 0.7171, 0.4803], ["Al", 0.0978, 0.6956, 0.9101], ["O", 0.2149, 0.2385, 0.5808], ["O", 0.2719, 0.4374, 0.9607], ["O", 0.3788, 0.8745, 0.4615], ["O", 0.9383, 0.3624, 0.8459], ["O", 0.9958, 0.104, 0.5904], ["O", 0.7664, 0.7441, 0.7974], ["Al", 0.5072, 0.4633, 0.8653], ["Al", 0.7585, 0.053, 0.8988], ["Al", 0.4037, 0.2262, 0.745], ["O", 0.7729, 0.3262, 0.7117], ["O", 0.2881, 0.6963, 0.5808], ["O", 0.3609, 0.3901, 0.8753], ["Al", 0.9015, 0.8584, 0.9131], ["O", 0.5812, 0.9738, 0.8104], ["O", 0.5193, 0.5714, 0.5724], ["Hf", 0.6371, 0.0746, 0.7553], ["O", 0.0133, 0.8554, 0.7916], ["O", 0.3799, 0.3768, 0.451], ["O", 0.5635, 0.2302, 0.7134], ["O", 0.6271, 0.0175, 0.689], ["Hf", 0.3866, 0.0078, 0.8142], ["O", 0.5524, 0.5077, 0.4856], ["O", 0.2349, 0.6914, 0.4892], ["O", 0.0804, 0.3203, 0.6449], ["O", 0.3853, 0.1481, 0.8608], ["O", 0.4472, 0.0716, 0.7557], ["O", 0.9971, 0.9099, 0.7022], ["O", 0.59, 0.7813, 0.8658], ["O", 0.0562, 0.5046, 0.4932], ["O", 0.014, 0.239, 0.9469], ["Hf", 0.6065, 0.1604, 0.5351], ["Hf", 0.8844, 0.8302, 0.7446], ["Hf", 0.9614, 0.995, 0.6437], ["O", 0.3773, 0.8497, 0.6547], ["Hf", 0.9968, 0.1977, 0.8829], ["O", 0.1392, 0.6044, 0.6492], ["Al", 0.3573, 0.4783, 0.7814], ["O", 0.7204, 0.4617, 0.784], ["O", 0.0461, 0.2303, 0.7466], ["O", 0.4691, 0.5948, 0.8996], ["Al", 0.8991, 0.6288, 0.5707], ["Hf", 0.4524, 0.7101, 0.6156], ["O", 0.5567, 0.7884, 0.9496], ["O", 0.3817, 0.882, 0.9901], ["O", 0.2764, 0.1806, 0.791], ["O", 0.3153, 0.5267, 0.7294], ["Al", 0.197, 0.602, 0.5336], ["Al", 0.2493, 0.9154, 0.8996], ["O", 0.8877, 0.5948, 0.6258], ["Hf", 0.2568, 0.2331, 0.6476], ["Hf", 0.2178, 0.9409, 0.6839], ["Al", 0.9478, 0.4122, 0.5241], ["O", 0.4481, 0.5593, 0.8191], ["O", 0.9969, 0.0237, 0.4975], ["O", 0.121, 0.8712, 0.6308], ["O", 0.7835, 0.9681, 0.7593], ["Hf", 0.7521, 0.5294, 0.6716], ["O", 0.0136, 0.7921, 0.8741], ["Hf", 0.0727, 0.4896, 0.8292], ["Hf", 0.7462, 0.3433, 0.8385], ["O", 0.5949, 0.0499, 0.9032]]}, "structure_after_r2scan": {"lattice_angstrom": [[10.88, 0.0, 0.0], [0.0, 10.88, 0.0], [0.0, 0.0, 30.706]], "sites_fractional": [["Si", 0.9679, 0.9718, 0.4479], ["Si", 0.2713, 0.2705, 0.4392], ["Si", 0.9895, 0.4786, 0.4414], ["Si", 0.274, 0.7639, 0.4464], ["Si", 0.4727, 0.979, 0.4483], ["Si", 0.7633, 0.2823, 0.4451], ["Si", 0.4839, 0.4745, 0.4386], ["Si", 0.7579, 0.77, 0.4387], ["Si", 0.1259, 0.3729, 0.3965], ["Si", 0.3748, 0.1194, 0.4001], ["Si", 0.1244, 0.8745, 0.4047], ["Si", 0.3788, 0.6285, 0.3995], ["Si", 0.6285, 0.3752, 0.3957], ["Si", 0.8709, 0.1254, 0.4043], ["Si", 0.6179, 0.8835, 0.3992], ["Si", 0.8761, 0.6253, 0.4001], ["Si", 0.9957, 0.2454, 0.3554], ["Si", 0.2458, 0.9974, 0.356], ["Si", 0.0039, 0.7511, 0.3561], ["Si", 0.2515, 0.5042, 0.3544], ["Si", 0.5003, 0.2447, 0.3544], ["Si", 0.7483, 0.0052, 0.3556], ["Si", 0.5014, 0.7516, 0.3542], ["Si", 0.7528, 0.5024, 0.3536], ["Si", 0.125, 0.125, 0.31], ["Si", 0.375, 0.375, 0.31], ["Si", 0.125, 0.625, 0.31], ["Si", 0.375, 0.875, 0.31], ["Si", 0.625, 0.125, 0.31], ["Si", 0.875, 0.375, 0.31], ["Si", 0.625, 0.625, 0.31], ["Si", 0.875, 0.875, 0.31], ["Si", 0.0, 0.0, 0.2657], ["Si", 0.25, 0.25, 0.2657], ["Si", 0.0, 0.5, 0.2657], ["Si", 0.25, 0.75, 0.2657], ["Si", 0.5, 0.0, 0.2657], ["Si", 0.75, 0.25, 0.2657], ["Si", 0.5, 0.5, 0.2657], ["Si", 0.75, 0.75, 0.2657], ["Si", 0.125, 0.375, 0.2214], ["Si", 0.375, 0.125, 0.2214], ["Si", 0.125, 0.875, 0.2214], ["Si", 0.375, 0.625, 0.2214], ["Si", 0.625, 0.375, 0.2214], ["Si", 0.875, 0.125, 0.2214], ["Si", 0.625, 0.875, 0.2214], ["Si", 0.875, 0.625, 0.2214], ["Si", 0.0, 0.25, 0.1772], ["Si", 0.25, 0.0, 0.1772], ["Si", 0.0, 0.75, 0.1772], ["Si", 0.25, 0.5, 0.1772], ["Si", 0.5, 0.25, 0.1772], ["Si", 0.75, 0.0, 0.1772], ["Si", 0.5, 0.75, 0.1772], ["Si", 0.75, 0.5, 0.1772], ["Si", 0.125, 0.125, 0.1329], ["Si", 0.375, 0.375, 0.1329], ["Si", 0.125, 0.625, 0.1329], ["Si", 0.375, 0.875, 0.1329], ["Si", 0.625, 0.125, 0.1329], ["Si", 0.875, 0.375, 0.1329], ["Si", 0.625, 0.625, 0.1329], ["Si", 0.875, 0.875, 0.1329], ["Si", 0.0018, 0.0002, 0.0874], ["Si", 0.248, 0.2504, 0.0869], ["Si", 0.9978, 0.5009, 0.0893], ["Si", 0.2556, 0.7474, 0.0877], ["Si", 0.4978, 0.0022, 0.0879], ["Si", 0.7513, 0.2458, 0.0885], ["Si", 0.4996, 0.4992, 0.0871], ["Si", 0.7518, 0.7498, 0.0885], ["Si", 0.1163, 0.3745, 0.0439], ["Si", 0.3697, 0.1241, 0.0411], ["Si", 0.1293, 0.8743, 0.0442], ["Si", 0.3814, 0.6252, 0.0395], ["Si", 0.6194, 0.3647, 0.0449], ["Si", 0.8818, 0.1278, 0.0418], ["Si", 0.6319, 0.8789, 0.0449], ["Si", 0.8737, 0.6245, 0.0437], ["Si", 0.9695, 0.2805, 0.9954], ["Si", 0.2648, 0.9781, 0.9964], ["Si", 0.0276, 0.7263, 0.0029], ["Si", 0.2261, 0.5146, 0.0023], ["Si", 0.5217, 0.2183, 0.9978], ["Si", 0.7407, 0.0182, 0.9997], ["Si", 0.4885, 0.7851, 0.9998], ["Si", 0.758, 0.4784, 0.0049], ["O", 0.4472, 0.2963, 0.5464], ["Al", 0.9155, 0.0947, 0.5368], ["Hf", 0.5039, 0.9934, 0.6421], ["Al", 0.4165, 0.438, 0.576], ["O", 0.7088, 0.379, 0.6329], ["O", 0.1527, 0.2886, 0.8774], ["O", 0.2143, 0.4053, 0.8048], ["O", 0.1967, 0.9831, 0.7518], ["Al", 0.6821, 0.8536, 0.8283], ["Al", 0.2856, 0.2942, 0.5331], ["O", 0.7621, 0.7208, 0.563], ["O", 0.5631, 0.8593, 0.6005], ["O", 0.7953, 0.7302, 0.9156], ["O", 0.8049, 0.6551, 0.7218], ["O", 0.0022, 0.7813, 0.9535], ["Al", 0.2448, 0.6234, 0.691], ["O", 0.6744, 0.2278, 0.7901], ["O", 0.1185, 0.0959, 0.6684], ["O", 0.1268, 0.621, 0.984], ["O", 0.2029, 0.7586, 0.7181], ["O", 0.384, 0.3801, 0.6297], ["O", 0.469, 0.2448, 0.9496], ["O", 0.4539, 0.3518, 0.7751], ["O", 0.9269, 0.4531, 0.6855], ["Hf", 0.678, 0.2206, 0.6602], ["O", 0.5191, 0.045, 0.4938], ["Al", 0.2806, 0.2741, 0.8396], ["O", 0.3844, 0.5991, 0.662], ["O", 0.6361, 0.1215, 0.9887], ["Al", 0.535, 0.8919, 0.9063], ["O", 0.3634, 0.8228, 0.8001], ["O", 0.3937, 0.9058, 0.8809], ["Al", 0.4964, 0.1903, 0.8976], ["O", 0.3209, 0.3009, 0.7019], ["Hf", 0.3725, 0.7038, 0.8558], ["O", 0.7582, 0.0776, 0.544], ["Al", 0.01, 0.4855, 0.6364], ["O", 0.9769, 0.0104, 0.8972], ["O", 0.0532, 0.6632, 0.5616], ["O", 0.797, 0.1959, 0.882], ["O", 0.7862, 0.9295, 0.8637], ["O", 0.5752, 0.466, 0.7038], ["O", 0.2041, 0.6518, 0.8199], ["O", 0.9586, 0.2513, 0.5322], ["O", 0.2246, 0.2297, 0.4872], ["O", 0.9526, 0.576, 0.7916], ["Al", 0.2201, 0.4151, 0.9079], ["Hf", 0.6517, 0.5975, 0.5253], ["O", 0.6431, 0.6699, 0.6428], ["O", 0.8789, 0.3812, 0.4614], ["O", 0.6763, 0.5369, 0.9664], ["Hf", 0.6506, 0.6356, 0.9138], ["O", 0.8521, 0.1446, 0.6602], ["O", 0.5703, 0.3073, 0.868], ["O", 0.3427, 0.0763, 0.6568], ["O", 0.2724, 0.4612, 0.5438], ["Al", 0.0433, 0.2594, 0.5844], ["O", 0.8215, 0.8855, 0.6296], ["Al", 0.7103, 0.7895, 0.6109], ["O", 0.8169, 0.5136, 0.5339], ["O", 0.1911, 0.938, 0.8439], ["O", 0.8626, 0.3839, 0.9857], ["O", 0.1068, 0.5352, 0.893], ["Al", 0.1196, 0.118, 0.7758], ["Hf", 0.1842, 0.8016, 0.7819], ["O", 0.6878, 0.2614, 0.4903], ["Hf", 0.9453, 0.2728, 0.6972], ["Al", 0.6264, 0.3553, 0.7476], ["Al", 0.1438, 0.7204, 0.6066], ["Al", 0.4171, 0.4469, 0.6849], ["Al", 0.0195, 0.9389, 0.8443], ["O", 0.0048, 0.4261, 0.5791], ["O", 0.027, 0.0982, 0.823], ["O", 0.7901, 0.9743, 0.95], ["Al", 0.7968, 0.5967, 0.777], ["O", 0.8654, 0.863, 0.4554], ["O", 0.6699, 0.5051, 0.8668], ["O", 0.5766, 0.1371, 0.6075], ["O", 0.2183, 0.0019, 0.9465], ["O", 0.2394, 0.7504, 0.9049], ["O", 0.6809, 0.7167, 0.4797], ["Al", 0.0891, 0.6936, 0.9108], ["O", 0.2077, 0.2372, 0.5798], ["O", 0.2657, 0.4382, 0.9598], ["O", 0.3746, 0.8699, 0.462], ["O", 0.93, 0.3619, 0.8459], ["O", 0.9926, 0.0974, 0.5886], ["O", 0.7562, 0.7445, 0.7965], ["Al", 0.4977, 0.4623, 0.8653], ["Al", 0.7493, 0.0514, 0.8991], ["Al", 0.3963, 0.2244, 0.7447], ["O", 0.7669, 0.299, 0.7152], ["O", 0.2898, 0.7049, 0.5842], ["O", 0.3512, 0.3893, 0.8745], ["Al", 0.8937, 0.857, 0.9132], ["O", 0.5747, 0.9702, 0.8095], ["O", 0.5123, 0.5707, 0.5725], ["Hf", 0.6299, 0.0751, 0.7556], ["O", 0.0052, 0.8555, 0.7915], ["O", 0.3746, 0.3765, 0.4504], ["O", 0.5532, 0.2293, 0.7143], ["O", 0.6208, 0.023, 0.6877], ["Hf", 0.3798, 0.0062, 0.8144], ["O", 0.5486, 0.5054, 0.485], ["O", 0.2237, 0.6864, 0.4875], ["O", 0.0719, 0.3167, 0.6442], ["O", 0.378, 0.1466, 0.8611], ["O", 0.4392, 0.0697, 0.7557], ["O", 0.9897, 0.9075, 0.7018], ["O", 0.58, 0.7799, 0.866], ["O", 0.0477, 0.4991, 0.4927], ["O", 0.0083, 0.2361, 0.947], ["Hf", 0.6021, 0.157, 0.5346], ["Hf", 0.8769, 0.8296, 0.7443], ["Hf", 0.9576, 0.9906, 0.6426], ["O", 0.3767, 0.8507, 0.6578], ["Hf", 0.9882, 0.1958, 0.8831], ["O", 0.1329, 0.5975, 0.6483], ["Al", 0.3474, 0.4764, 0.7816], ["O", 0.7153, 0.4583, 0.7831], ["O", 0.042, 0.227, 0.7461], ["O", 0.4603, 0.5932, 0.8996], ["Al", 0.8921, 0.6246, 0.5699], ["Hf", 0.4458, 0.7111, 0.6168], ["O", 0.5528, 0.785, 0.9501], ["O", 0.3798, 0.8828, 0.9883], ["O", 0.2684, 0.1771, 0.7915], ["O", 0.3072, 0.5217, 0.7291], ["Al", 0.1693, 0.5836, 0.5256], ["Al", 0.2406, 0.9141, 0.9], ["O", 0.8823, 0.5919, 0.625], ["Hf", 0.2489, 0.2323, 0.6466], ["Hf", 0.213, 0.9375, 0.6833], ["Al", 0.9342, 0.4052, 0.5233], ["O", 0.4384, 0.5584, 0.819], ["O", 0.9962, 0.0183, 0.4965], ["O", 0.1164, 0.8649, 0.6306], ["O", 0.777, 0.9694, 0.7566], ["Hf", 0.7435, 0.5334, 0.6708], ["O", 0.007, 0.7914, 0.8743], ["Hf", 0.0638, 0.4894, 0.8288], ["Hf", 0.7376, 0.3424, 0.8392], ["O", 0.586, 0.0473, 0.9032]]}, "definitions": "The barrier for holes is the channel's valence edge less the insulator's, and that for electrons is the insulator's conduction edge less the channel's. By our own rule, the glass's valence edge passes over one filled level for every 20 anions, which in oxides usually puts it 0.2 to 0.7 eV under the highest, and with nitrogen can put it further. Its conduction edge passes over up to as many empty levels that are spread over fewer than ten atoms.", "run_times": ["r²SCAN and HSE06 on the channel's crystal in our DFT code (8 atoms): 26 s on 16 vCPUs (Intel Xeon).", "melt, quench and vibrations of the glass with PET-MAD, 6 runs (108 atoms): 1,012 to 2,528 s each on 4 vCPUs (AMD EPYC, Intel Xeon).", "r²SCAN relaxation of the glass in our DFT code, 6 runs (108 atoms): 90 to 277 s each on 16 vCPUs (AMD EPYC, Intel Xeon).", "levels of the glass in our DFT code, once with HSE06 and twice with dielectric-dependent PBE0, 6 runs (108 atoms): 257 to 540 s each on 16 vCPUs (AMD EPYC, Intel Xeon).", "melt and quench of the insulator on the channel with PET-MAD, 10 runs (231 atoms): 638 to 1,992 s each on 16 vCPUs (AMD EPYC, Intel Xeon).", "r²SCAN relaxation of the stack in our DFT code, 10 runs (231 atoms): 104 to 374 s each on 16 vCPUs (AMD EPYC, Intel Xeon)."]}